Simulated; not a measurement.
{"formula": "LiCoP2O7", "space_group": "P2_1", "property": "altermagnetism and spin splitting", "method": {"name": "r²SCAN+U (U = 2.3 eV on Co)", "program": "dft", "known_error": "Its classing of a given order agreed with a second analysis for all 137 antiferromagnets in our tests, and r²SCAN overstated the largest splitting by 40% in the one metal that we set against photoemission (Yang et al., arXiv:2405.12575)."}, "notes": ["These values belong to the calculated collinear order, which may well not be the real one, and another order would have others.", "The remaining notes are on the crystal's structure and ground state.", "In our tests on oxides, the gap in r²SCAN with a U missed measured ones by 0.5 eV on average, and was about as often too wide as too narrow.", "r²SCAN+U can choose the wrong magnetic order, or give one to a crystal that really has none."], "structure": {"cell": {"a": 4.814, "b": 8.01, "c": 6.943, "beta": 108.35}, "sites": [["Li", "2a", 0.1655, 0, 0.1695], ["Co", "2a", 0.2145, 0.6367, 0.23], ["P", "2a", 0.212, 0.9254, 0.585], ["P", "2a", 0.4053, 0.3175, 0.0221], ["O", "2a", 0.0569, 0.4663, 0.3528], ["O", "2a", 0.1266, 0.8359, 0.3826], ["O", "2a", 0.1922, 0.1728, 0.9812], ["O", "2a", 0.2523, 0.4855, 0.0068], ["O", "2a", 0.3873, 0.8163, 0.1045], ["O", "2a", 0.3997, 0.7912, 0.7456], ["O", "2a", 0.3941, 0.0795, 0.5838]], "relaxed_in": "r²SCAN+U (U = 2.3 eV on Co)", "starting_structure": "a calculated one from the Alexandria database"}, "values": {"is_altermagnet": true, "largest_spin_moment_within_a_sphere_μB": 3.06, "wave_type": "d", "mean_splitting_in_the_top_1_eV_of_filled_states_eV": 0.02, "mean_splitting_in_the_bottom_1_eV_of_empty_states_eV": 0.002, "largest_splitting_in_those_filled_states_eV": 0.156, "is_clearly_below_other_sorts_of_order": false, "best_other_order_less_best_altermagnet_meV_per_magnetic_atom": 0.1}, "ground_state": {"method": "r²SCAN+U", "program": "dft", "energy_above_hull_meV_per_atom": 6, "magnetic_order": "antiferromagnetic", "kind_of_order_is_decided_in_this_method": false}, "notes_on_the_results": {"notes": ["In the calculated order, spins are parallel out to 4.81 Å, and opposed in all of the Co–Co pairs at 5.13 Å and in all at 5.58 Å. The real crystal's pattern can be another.", "It is an altermagnet, of d-wave type. No translation or inversion takes one spin's atoms to the other's, but a twofold screw rotation does. So the two spins' bands are split, with a sign that changes across two surfaces through Γ. Of the orders that were searched, the best that isn't an altermagnet lies within 0.5 meV per Co of it, which is too close to rank. That compares the best order of each sort on the structure and k-points of the search's rougher runs, and so leaves out what each gains by relaxing. An order that alternates from cell to cell is no altermagnet. For each of the 7 distinct ways to double the cell, the one that is most like this order was also run, with no atom moved from this order's own relaxed structure. The lowest of those, which alternates across the (1 1 −1) planes, lies 4.1 meV per Co higher. The energy that is given for the best other order counts the lowest of the doubled cells too.", "The splittings leave out spin–orbit coupling, and are between each band and the same band of the other spin at its k-point. A mean splitting is over a mesh of 251 k-points that is skewed to keep off the planes where symmetry allows no splitting. The largest splitting found in the top 1 eV of the filled states is 0.16 eV, between −1.04 and −0.88 eV from the valence top, at a point near k = (0.34, 0.25, −0.57). Bands are paired in order of energy, which understates a splitting where they cross. Here k is in the reciprocal axes of the conventional cell."]}, "run_times": {"this_property": ["r²SCAN+U single point with band energies (22 atoms, 144 k-points, bands at 125 k-points, spin-polarised): 86 s on 16 vCPUs (Intel Xeon).", "r²SCAN+U single point, 8 runs (spin-polarised): from 37 s (22 atoms, 96 k-points) to 88 s (44 atoms, 48 k-points) on 16 vCPUs (Intel Xeon), summing to 7.5 min.", "Together these used 2.4 vCPU-hours."]}}